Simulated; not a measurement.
{"formula": "Y4Ru3Au", "space_group": "P4/mmm", "property": "Mössbauer parameters", "of": {"nucleus": "99Ru"}, "method": {"name": "r²SCAN", "program": "dft", "known_error": "In our tests its isomer shifts missed 11 measured ones by 0.06 mm/s on average, of a range of 1.9."}, "notes": ["The parameters are for atoms at rest. Velocities are for the γ ray of 89.4 keV. The coupling is eQVzz, for the excited level's tabulated quadrupole moment Q of +231 mb (Stone, IAEA, INDC(NDS)-0833, 2021). A site's number counts its element's sites in the structure's order.", "The isomer shift is against Ru metal, from the density at the nucleus by a straight line that is fitted to the measured shifts of 11 sites. Four of those are complex ions, which we calculated in salts of our own choice. We haven't compared this nucleus's calculated couplings with measured ones.", "Spin–orbit coupling is left out, which can move the gradients at and beside Au. In our tests it moved some heavy elements' by next to nothing, and Bi's in Bi₂Se₃ by over half."], "structure": {"cell": {"a": 3.438, "c": 13.788}, "sites": [["Y", "2g", 0, 0, 0.1209], ["Y", "2g", 0, 0, 0.3621], ["Ru", "1c", 0.5, 0.5, 0], ["Ru", "2h", 0.5, 0.5, 0.248], ["Au", "1d", 0.5, 0.5, 0.5]], "relaxed_in": "r²SCAN", "starting_structure": "a guess, made by putting other elements into another crystal's structure, and relaxing or resizing it with learned potentials"}, "values": {"sites": {"Ru1": {"isomer_shift_mm_per_s": -0.22, "quadrupole_coupling_mm_per_s": 0.04, "Vzz_1e21_V_per_m2": 0.55, "asymmetry": 0, "Vzz_axis": "along c"}, "Ru2": {"isomer_shift_mm_per_s": -0.16, "quadrupole_coupling_mm_per_s": 0.17, "Vzz_1e21_V_per_m2": 2.21, "asymmetry": 0, "Vzz_axis": "along c"}}, "mean_isomer_shift_mm_per_s": -0.18}, "ground_state": {"method": "r²SCAN", "program": "dft", "energy_above_hull_meV_per_atom": 5, "magnetic_order": "none"}, "notes_on_the_results": {"notes": ["By Löwdin's projections, Ru1's d orbitals hold 7.57 electrons, and dxy + dx²−y² − (dxz + dyz)/2 − dz² is −0.01, with z along the axis of Vzz; Ru2's d orbitals hold 7.56 electrons, and dxy + dx²−y² − (dxz + dyz)/2 − dz² is −0.04, with z along the axis of Vzz. These counts move charge from anions to cations, so they compare only between sites with like neighbours, and to about 0.03 electron. A positive imbalance makes Vzz more positive, but uneven p orbitals, which aren't counted, often outweigh it."]}, "run_times": {"this_property": ["r²SCAN single point with electric field gradients (8 atoms, 2,312 k-points): 12 s on 16 vCPUs (AMD EPYC).", "r²SCAN single point with electric field gradients (8 atoms, 1,176 k-points): 25 s on 4 vCPUs (AMD EPYC).", "r²SCAN single point (8 atoms, 588 k-points): 23 s on 4 vCPUs (AMD EPYC).", "Together these used 6.4 vCPU-minutes."]}}